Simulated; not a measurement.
{"series": "Atoms on a site of Mo, beside an adatom of H, in monolayer MoTe₂", "what_changes": "what is put in", "about": "These values are gathered from the members' own records, and the series may have further members that aren't given here. A pair of members is compared in the methods that have both. The methods disagree on it if two put it in opposite orders, each by more than any stated margin, and it's otherwise too close to tell if one is within that margin. Signs are counted likewise. A percentage is null where the mean size is within the margin. Agreement between methods doesn't show that they're right.", "quantities": [{"quantity": "the neutral defect's formation energy, with every element from its own phase, in eV", "methods_and_checks": ["Plane-wave DFT, of single defects or pairs in free-standing monolayers, in cells of 72 to 252 sites at Γ, with no spin–orbit coupling. Each charge's lowest shape and spin was searched for, and charged cells are corrected to a lone defect. HSE06, r²SCAN+rVV10 and rev-vdW-DF2 are relaxed on their own lattices. The screened hybrid, whose exact exchange follows the sheet's screening, is a single point on HSE06's structure. X_Y is X on a site of Y, v a vacancy, ad an adatom and i an interstitial. The levels missed their lab check, by about 15% of the gap against 12 that were measured on substrates, and ordered those no better than chance. HSE06's type of doping was right in 24 of 26 cases. No formation energy was checked against a measurement."], "members": [{"member": "v_Mo–H_ad", "note": "At the charge 0 the same atoms were 0.1 eV lower as another defect, in HSE06, which isn't counted.", "HSE06": 4.22, "r²SCAN+rVV10": 3.93, "rev-vdW-DF2": 3.85}, {"member": "Al_Mo–H_ad", "HSE06": 2.18, "r²SCAN+rVV10": 2.11, "rev-vdW-DF2": 2.19}, {"member": "Si_Mo–H_ad", "note": "At the charge 0 the same atoms were 0.1 eV lower as another defect, in HSE06, which isn't counted.", "HSE06": 2.98, "r²SCAN+rVV10": 2.85, "rev-vdW-DF2": 2.78}, {"member": "Sc_Mo–H_ad", "note": "At the charge 0 the same atoms were 1.0 eV lower as another defect, in HSE06, which isn't counted.", "HSE06": -0.06, "r²SCAN+rVV10": -0.25, "rev-vdW-DF2": -0.05}, {"member": "Ti_Mo–H_ad", "note": "At the charge 0 the same atoms were 0.9 eV lower as another defect, in HSE06, which isn't counted.", "HSE06": -0.03, "r²SCAN+rVV10": -0.14, "rev-vdW-DF2": 0.0}, {"member": "V_Mo–H_ad", "note": "Its reservoir is a metal that HSE06 suits poorly. At the charge 0 the same atoms were 0.9 eV lower as another defect, in HSE06, which isn't counted.", "HSE06": 0.6, "r²SCAN+rVV10": 0.59, "rev-vdW-DF2": 0.63}, {"member": "Cr_Mo–H_ad", "note": "Its reservoir is a metal that HSE06 suits poorly. At the charge 0 the same atoms were 0.8 eV lower as another defect, in HSE06, which isn't counted.", "HSE06": 1.77, "r²SCAN+rVV10": 1.63, "rev-vdW-DF2": 1.84}, {"member": "Mn_Mo–H_ad", "note": "Its reservoir is a metal that HSE06 suits poorly. At the charge 0 the same atoms were 0.5 eV lower as another defect, in HSE06, which isn't counted.", "HSE06": 1.72, "r²SCAN+rVV10": 1.55, "rev-vdW-DF2": 2.02}, {"member": "Fe_Mo–H_ad", "note": "Its reservoir is a metal that HSE06 suits poorly. At the charge 0, r²SCAN+rVV10 has another shape or spin than HSE06, and rev-vdW-DF2 starts from that. At the charge 0 the same atoms were 0.3 eV lower as another defect, in HSE06, which isn't counted.", "HSE06": 2.54, "r²SCAN+rVV10": 2.58, "rev-vdW-DF2": 2.46}, {"member": "Co_Mo–H_ad", "note": "Its reservoir is a metal that HSE06 suits poorly. At the charge 0 the same atoms were 0.3 eV lower as another defect, in HSE06, which isn't counted.", "HSE06": 2.53, "r²SCAN+rVV10": 2.47, "rev-vdW-DF2": 2.3}, {"member": "Ni_Mo–H_ad", "note": "Its reservoir is a metal that HSE06 suits poorly.", "HSE06": 2.3, "r²SCAN+rVV10": 2.28, "rev-vdW-DF2": 2.22}, {"member": "Cu_Mo–H_ad", "HSE06": 3.38, "r²SCAN+rVV10": 3.19, "rev-vdW-DF2": 3.09}, {"member": "Zn_Mo–H_ad", "note": "At the charge 0 the same atoms were 0.1 eV lower as another defect, in r²SCAN+rVV10, which isn't counted.", "HSE06": 3.23, "r²SCAN+rVV10": 3.07, "rev-vdW-DF2": 3.17}, {"member": "Y_Mo–H_ad", "note": "At the charge 0 the same atoms were 1.0 eV lower as another defect, in HSE06, which isn't counted.", "HSE06": -0.03, "r²SCAN+rVV10": -0.25, "rev-vdW-DF2": -0.01}, {"member": "Zr_Mo–H_ad", "note": "At the charge 0 the same atoms were 0.9 eV lower as another defect, in HSE06, which isn't counted.", "HSE06": -0.6, "r²SCAN+rVV10": -0.67, "rev-vdW-DF2": -0.46}, {"member": "Nb_Mo–H_ad", "note": "At the charge 0 the same atoms were 0.9 eV lower as another defect, in HSE06, which isn't counted.", "HSE06": -0.15, "r²SCAN+rVV10": -0.11, "rev-vdW-DF2": 0.03}, {"member": "Ru_Mo–H_ad", "note": "Its reservoir is a metal that HSE06 suits poorly. At the charge 0 the same atoms were 0.9 eV lower as another defect, in HSE06, which isn't counted.", "HSE06": 1.9, "r²SCAN+rVV10": 2.13, "rev-vdW-DF2": 2.15}, {"member": "Pd_Mo–H_ad", "note": "Its reservoir is a metal that HSE06 suits poorly.", "HSE06": 1.93, "r²SCAN+rVV10": 2.11, "rev-vdW-DF2": 2.09}, {"member": "Sn_Mo–H_ad", "note": "At the charge 0 the same atoms were 0.2 eV lower as another defect, in HSE06, which isn't counted.", "HSE06": 3.42, "r²SCAN+rVV10": 3.19, "rev-vdW-DF2": 3.18}, {"member": "Sb_Mo–H_ad", "HSE06": 3.65, "r²SCAN+rVV10": 3.41, "rev-vdW-DF2": 3.33}, {"member": "Hf_Mo–H_ad", "note": "At the charge 0 the same atoms were 1.0 eV lower as another defect, in HSE06, which isn't counted.", "HSE06": -0.23, "r²SCAN+rVV10": -0.3, "rev-vdW-DF2": -0.11}, {"member": "Ta_Mo–H_ad", "note": "At the charge 0 the same atoms were 1.0 eV lower as another defect, in HSE06, which isn't counted.", "HSE06": 0.23, "r²SCAN+rVV10": 0.32, "rev-vdW-DF2": 0.41}, {"member": "W_Mo–H_ad", "note": "At the charge 0 the same atoms were 1.0 eV lower as another defect, in HSE06, which isn't counted.", "HSE06": 2.21, "r²SCAN+rVV10": 2.25, "rev-vdW-DF2": 2.17}, {"member": "Re_Mo–H_ad", "note": "Its reservoir is a metal that HSE06 suits poorly. At the charge 0 the same atoms were 1.0 eV lower as another defect, in HSE06, which isn't counted.", "HSE06": 2.68, "r²SCAN+rVV10": 2.83, "rev-vdW-DF2": 2.94}, {"member": "Pt_Mo–H_ad", "note": "Its reservoir is a metal that HSE06 suits poorly.", "HSE06": 1.74, "r²SCAN+rVV10": 1.96, "rev-vdW-DF2": 1.99}], "agreement": {"margin": 0.1, "all methods": {"on_each_member's_sign": {"agree": 21, "disagree": 0, "too_close_to_tell": 4}, "on_each_pair's_order": {"agree": 271, "disagree": 2, "too_close_to_tell": 27}}, "r²SCAN+rVV10 against HSE06": {"on_each_member's_sign": {"agree": 22, "disagree": 0, "too_close_to_tell": 3}, "on_each_pair's_order": {"agree": 280, "disagree": 1, "too_close_to_tell": 19}, "mean_difference": -0.0552, "mean_absolute_difference_as_percent_of_the_mean_size": 7.3, "mean_absolute_difference_in_changes_between_members_as_percent_of_their_mean_size": 10.5}, "rev-vdW-DF2 against HSE06": {"on_each_member's_sign": {"agree": 21, "disagree": 0, "too_close_to_tell": 4}, "on_each_pair's_order": {"agree": 271, "disagree": 1, "too_close_to_tell": 28}, "mean_difference": 0.004, "mean_absolute_difference_as_percent_of_the_mean_size": 8.5, "mean_absolute_difference_in_changes_between_members_as_percent_of_their_mean_size": 13.8}}}, {"quantity": "the (+1/0) level, in eV above the middle of each method's own gap", "methods_and_checks": ["Plane-wave DFT, of single defects or pairs in free-standing monolayers, in cells of 72 to 252 sites at Γ, with no spin–orbit coupling. Each charge's lowest shape and spin was searched for, and charged cells are corrected to a lone defect. HSE06, r²SCAN+rVV10 and rev-vdW-DF2 are relaxed on their own lattices. The screened hybrid, whose exact exchange follows the sheet's screening, is a single point on HSE06's structure. X_Y is X on a site of Y, v a vacancy, ad an adatom and i an interstitial. The levels missed their lab check, by about 15% of the gap against 12 that were measured on substrates, and ordered those no better than chance. HSE06's type of doping was right in 24 of 26 cases. No formation energy was checked against a measurement."], "members": [{"member": "v_Mo–H_ad", "note": "HSE06's gap is 1.57 eV. At the charge 0 the same atoms were 0.1 eV lower as another defect, in HSE06, which isn't counted.", "HSE06": -0.6, "screened hybrid": -0.52, "r²SCAN+rVV10": -0.56, "rev-vdW-DF2": -0.46}, {"member": "Al_Mo–H_ad", "note": "HSE06's gap is 1.57 eV.", "HSE06": -0.82, "screened hybrid": -0.75, "r²SCAN+rVV10": -0.71, "rev-vdW-DF2": -0.61}, {"member": "Si_Mo–H_ad", "note": "HSE06's gap is 1.57 eV. At the charge 0 the same atoms were 0.1 eV lower as another defect, in HSE06, which isn't counted.", "HSE06": -0.55, "screened hybrid": -0.5, "r²SCAN+rVV10": -0.51, "rev-vdW-DF2": -0.56}, {"member": "Sc_Mo–H_ad", "note": "HSE06's gap is 1.57 eV. At the charge 0 the same atoms were 1.0 eV lower as another defect, in HSE06, which isn't counted.", "HSE06": -0.72, "screened hybrid": -0.68, "r²SCAN+rVV10": -0.66, "rev-vdW-DF2": -0.68}, {"member": "Ti_Mo–H_ad", "note": "HSE06's gap is 1.57 eV. At the charge 0 the same atoms were 0.9 eV lower as another defect, in HSE06, which isn't counted.", "HSE06": -0.85, "screened hybrid": -0.78, "r²SCAN+rVV10": -0.74, "rev-vdW-DF2": -0.72}, {"member": "V_Mo–H_ad", "note": "HSE06's gap is 1.57 eV. At the charge +1, r²SCAN+rVV10 has another shape or spin than HSE06, and rev-vdW-DF2 starts from that. At the charge +1 the same atoms were 1.0 eV lower as another defect, in r²SCAN+rVV10's rough search, which isn't counted. At the charge 0 the same atoms were 0.9 eV lower as another defect, in HSE06, which isn't counted.", "HSE06": -0.83, "screened hybrid": -0.83, "r²SCAN+rVV10": -0.76}, {"member": "Cr_Mo–H_ad", "note": "HSE06's gap is 1.57 eV. At the charge +1 the same atoms were 0.8 eV lower as another defect, in r²SCAN+rVV10's rough search, which isn't counted. At the charge 0 the same atoms were 0.8 eV lower as another defect, in HSE06, which isn't counted.", "HSE06": -0.67, "screened hybrid": -0.53, "r²SCAN+rVV10": -0.46, "rev-vdW-DF2": -0.23}, {"member": "Mn_Mo–H_ad", "note": "HSE06's gap is 1.57 eV. At the charge +1 the same atoms were 0.7 eV lower as another defect, in r²SCAN+rVV10's rough search, which isn't counted. At the charge 0 the same atoms were 0.5 eV lower as another defect, in HSE06, which isn't counted.", "HSE06": -0.46, "screened hybrid": -0.39, "r²SCAN+rVV10": -0.4, "rev-vdW-DF2": -0.37}, {"member": "Fe_Mo–H_ad", "note": "HSE06's gap is 1.57 eV. At the charge 0, r²SCAN+rVV10 has another shape or spin than HSE06, and rev-vdW-DF2 starts from that. At the charge +1 the same atoms were 0.8 eV lower as another defect, in r²SCAN+rVV10's rough search, which isn't counted. At the charge 0 the same atoms were 0.3 eV lower as another defect, in HSE06, which isn't counted.", "HSE06": -0.47, "screened hybrid": -0.4, "r²SCAN+rVV10": -0.45, "rev-vdW-DF2": -0.25}, {"member": "Co_Mo–H_ad", "note": "HSE06's gap is 1.57 eV. At the charge +1 the same atoms were 0.3 eV lower as another defect, in r²SCAN+rVV10's rough search, which isn't counted. At the charge 0 the same atoms were 0.3 eV lower as another defect, in HSE06, which isn't counted.", "HSE06": -0.5, "screened hybrid": -0.47, "r²SCAN+rVV10": -0.53, "rev-vdW-DF2": -0.43}, {"member": "Ni_Mo–H_ad", "note": "HSE06's gap is 1.57 eV.", "HSE06": -0.5, "screened hybrid": -0.42, "r²SCAN+rVV10": -0.42, "rev-vdW-DF2": -0.49}, {"member": "Cu_Mo–H_ad", "note": "HSE06's gap is 1.57 eV.", "HSE06": -0.49, "screened hybrid": -0.41, "r²SCAN+rVV10": -0.48, "rev-vdW-DF2": -0.64}, {"member": "Zn_Mo–H_ad", "note": "HSE06's gap is 1.57 eV. At the charge +1, r²SCAN+rVV10 has another shape or spin than HSE06, and rev-vdW-DF2 starts from that. At the charge 0 the same atoms were 0.1 eV lower as another defect, in r²SCAN+rVV10, which isn't counted.", "HSE06": -0.69, "screened hybrid": -0.63, "r²SCAN+rVV10": -0.61, "rev-vdW-DF2": -0.51}, {"member": "Y_Mo–H_ad", "note": "HSE06's gap is 1.57 eV. At the charge 0 the same atoms were 1.0 eV lower as another defect, in HSE06, which isn't counted.", "HSE06": -0.73, "screened hybrid": -0.69, "r²SCAN+rVV10": -0.68, "rev-vdW-DF2": -0.7}, {"member": "Zr_Mo–H_ad", "note": "HSE06's gap is 1.57 eV. At the charge 0 the same atoms were 0.9 eV lower as another defect, in HSE06, which isn't counted.", "HSE06": -0.89, "screened hybrid": -0.82, "r²SCAN+rVV10": -0.76, "rev-vdW-DF2": -0.73}, {"member": "Nb_Mo–H_ad", "note": "HSE06's gap is 1.57 eV. At the charge +1 the same atoms were 1.0 eV lower as another defect, in r²SCAN+rVV10's rough search, which isn't counted. At the charge 0 the same atoms were 0.9 eV lower as another defect, in HSE06, which isn't counted.", "HSE06": -0.92, "screened hybrid": -0.85}, {"member": "Ru_Mo–H_ad", "note": "HSE06's gap is 1.57 eV. At the charge +1 the same atoms were 0.3 eV lower as another defect, in r²SCAN+rVV10's rough search, which isn't counted. At the charge 0 the same atoms were 0.9 eV lower as another defect, in HSE06, which isn't counted.", "HSE06": -0.22, "screened hybrid": -0.14, "r²SCAN+rVV10": -0.16, "rev-vdW-DF2": -0.09}, {"member": "Pd_Mo–H_ad", "note": "HSE06's gap is 1.57 eV.", "HSE06": -0.46, "screened hybrid": -0.37, "r²SCAN+rVV10": -0.37, "rev-vdW-DF2": -0.45}, {"member": "Sn_Mo–H_ad", "note": "HSE06's gap is 1.57 eV. At the charge 0 the same atoms were 0.2 eV lower as another defect, in HSE06, which isn't counted.", "HSE06": -0.54, "screened hybrid": -0.48, "r²SCAN+rVV10": -0.5, "rev-vdW-DF2": -0.56}, {"member": "Sb_Mo–H_ad", "note": "HSE06's gap is 1.57 eV.", "HSE06": -0.57, "screened hybrid": -0.5, "r²SCAN+rVV10": -0.51, "rev-vdW-DF2": -0.56}, {"member": "Hf_Mo–H_ad", "note": "HSE06's gap is 1.57 eV. At the charge 0 the same atoms were 1.0 eV lower as another defect, in HSE06, which isn't counted.", "HSE06": -0.88, "screened hybrid": -0.82, "r²SCAN+rVV10": -0.76, "rev-vdW-DF2": -0.73}, {"member": "Ta_Mo–H_ad", "note": "HSE06's gap is 1.57 eV. At the charge +1, r²SCAN+rVV10 has another shape or spin than HSE06, and rev-vdW-DF2 starts from that. At the charge +1 the carrier is lower when spread over the cell in r²SCAN+rVV10, where a higher state that holds it is counted. At the charge +1 the same atoms were 1.1 eV lower as another defect, in r²SCAN+rVV10's rough search, which isn't counted. At the charge 0 the same atoms were 1.0 eV lower as another defect, in HSE06, which isn't counted.", "HSE06": -0.91, "screened hybrid": -0.85, "r²SCAN+rVV10": -0.87}, {"member": "W_Mo–H_ad", "note": "HSE06's gap is 1.57 eV. At the charge +1 the same atoms were 0.9 eV lower as another defect, in r²SCAN+rVV10's rough search, which isn't counted. At the charge 0 the same atoms were 1.0 eV lower as another defect, in HSE06, which isn't counted.", "HSE06": 0.11, "screened hybrid": 0.18, "r²SCAN+rVV10": 0.15, "rev-vdW-DF2": 0.14}, {"member": "Re_Mo–H_ad", "note": "HSE06's gap is 1.57 eV. At the charge +1 the same atoms were 0.9 eV lower as another defect, in r²SCAN+rVV10's rough search, which isn't counted. At the charge 0 the same atoms were 1.0 eV lower as another defect, in HSE06, which isn't counted.", "HSE06": -0.08, "screened hybrid": 0.01, "r²SCAN+rVV10": 0.0, "rev-vdW-DF2": 0.08}, {"member": "Pt_Mo–H_ad", "note": "HSE06's gap is 1.57 eV.", "HSE06": -0.46, "screened hybrid": -0.38, "r²SCAN+rVV10": -0.38, "rev-vdW-DF2": -0.45}], "agreement": {"margin": 0.1, "all methods": {"on_each_member's_sign": {"agree": 23, "disagree": 0, "too_close_to_tell": 2}, "on_each_pair's_order": {"agree": 180, "disagree": 10, "too_close_to_tell": 110}}, "screened hybrid against HSE06": {"on_each_member's_sign": {"agree": 24, "disagree": 0, "too_close_to_tell": 1}, "on_each_pair's_order": {"agree": 215, "disagree": 0, "too_close_to_tell": 85}, "mean_difference": 0.0672, "mean_absolute_difference_as_percent_of_the_mean_size": 11.3, "mean_absolute_difference_in_changes_between_members_as_percent_of_their_mean_size": 9.0}, "r²SCAN+rVV10 against HSE06": {"on_each_member's_sign": {"agree": 23, "disagree": 0, "too_close_to_tell": 1}, "on_each_pair's_order": {"agree": 180, "disagree": 0, "too_close_to_tell": 96}, "mean_difference": 0.0687, "mean_absolute_difference_as_percent_of_the_mean_size": 12.2, "mean_absolute_difference_in_changes_between_members_as_percent_of_their_mean_size": 18.1}, "rev-vdW-DF2 against HSE06": {"on_each_member's_sign": {"agree": 20, "disagree": 0, "too_close_to_tell": 2}, "on_each_pair's_order": {"agree": 129, "disagree": 10, "too_close_to_tell": 92}, "mean_difference": 0.0927, "mean_absolute_difference_as_percent_of_the_mean_size": 19.6, "mean_absolute_difference_in_changes_between_members_as_percent_of_their_mean_size": 47.3}}}, {"quantity": "the (0/-1) level, in eV above the middle of each method's own gap", "methods_and_checks": ["Plane-wave DFT, of single defects or pairs in free-standing monolayers, in cells of 72 to 252 sites at Γ, with no spin–orbit coupling. Each charge's lowest shape and spin was searched for, and charged cells are corrected to a lone defect. HSE06, r²SCAN+rVV10 and rev-vdW-DF2 are relaxed on their own lattices. The screened hybrid, whose exact exchange follows the sheet's screening, is a single point on HSE06's structure. X_Y is X on a site of Y, v a vacancy, ad an adatom and i an interstitial. The levels missed their lab check, by about 15% of the gap against 12 that were measured on substrates, and ordered those no better than chance. HSE06's type of doping was right in 24 of 26 cases. No formation energy was checked against a measurement."], "members": [{"member": "v_Mo–H_ad", "note": "HSE06's gap is 1.57 eV. At the charge -1, r²SCAN+rVV10 has another shape or spin than HSE06, and rev-vdW-DF2 starts from that. At the charge 0 the same atoms were 0.1 eV lower as another defect, in HSE06, which isn't counted. At the charge -1 the same atoms were 0.2 eV lower as another defect, in r²SCAN+rVV10's rough search, which isn't counted.", "HSE06": 0.06, "screened hybrid": 0.14, "r²SCAN+rVV10": 0.16, "rev-vdW-DF2": 0.12}, {"member": "Al_Mo–H_ad", "note": "HSE06's gap is 1.57 eV. At the charge -1 the same atoms were 0.2 eV lower as another defect, in r²SCAN+rVV10's rough search, which isn't counted.", "HSE06": 0.08, "screened hybrid": 0.14, "r²SCAN+rVV10": 0.18, "rev-vdW-DF2": 0.11}, {"member": "Si_Mo–H_ad", "note": "HSE06's gap is 1.57 eV. At the charge 0 the same atoms were 0.1 eV lower as another defect, in HSE06, which isn't counted.", "HSE06": 0.05, "screened hybrid": 0.11, "r²SCAN+rVV10": 0.1, "rev-vdW-DF2": 0.06}, {"member": "Sc_Mo–H_ad", "note": "HSE06's gap is 1.57 eV. At the charge 0 the same atoms were 1.0 eV lower as another defect, in HSE06, which isn't counted. At the charge -1 the same atoms were 0.9 eV lower as another defect, in r²SCAN+rVV10's rough search, which isn't counted.", "HSE06": -0.13, "screened hybrid": -0.09, "r²SCAN+rVV10": -0.08, "rev-vdW-DF2": -0.09}, {"member": "Ti_Mo–H_ad", "note": "HSE06's gap is 1.57 eV. At the charge 0 the same atoms were 0.9 eV lower as another defect, in HSE06, which isn't counted. At the charge -1 the same atoms were 0.9 eV lower as another defect, in r²SCAN+rVV10's rough search, which isn't counted.", "HSE06": -0.14, "screened hybrid": -0.12, "r²SCAN+rVV10": -0.12, "rev-vdW-DF2": -0.12}, {"member": "V_Mo–H_ad", "note": "HSE06's gap is 1.57 eV. At the charge -1, r²SCAN+rVV10 has another shape or spin than HSE06, and rev-vdW-DF2 starts from that. At the charge 0 the same atoms were 0.9 eV lower as another defect, in HSE06, which isn't counted. At the charge -1 the same atoms were 0.9 eV lower as another defect, in r²SCAN+rVV10's rough search, which isn't counted.", "HSE06": 0.36, "screened hybrid": 0.66, "r²SCAN+rVV10": 0.69, "rev-vdW-DF2": 0.74}, {"member": "Cr_Mo–H_ad", "note": "HSE06's gap is 1.57 eV. At the charge 0 the same atoms were 0.8 eV lower as another defect, in HSE06, which isn't counted. At the charge -1 the same atoms were 0.7 eV lower as another defect, in r²SCAN+rVV10's rough search, which isn't counted.", "HSE06": 0.21, "screened hybrid": 0.32, "r²SCAN+rVV10": 0.33, "rev-vdW-DF2": 0.45}, {"member": "Mn_Mo–H_ad", "note": "HSE06's gap is 1.57 eV. At the charge 0 the same atoms were 0.5 eV lower as another defect, in HSE06, which isn't counted. At the charge -1 the same atoms were 0.4 eV lower as another defect, in r²SCAN+rVV10's rough search, which isn't counted.", "HSE06": 0.07, "screened hybrid": 0.15, "r²SCAN+rVV10": 0.16, "rev-vdW-DF2": 0.23}, {"member": "Fe_Mo–H_ad", "note": "HSE06's gap is 1.57 eV. At the charge 0, r²SCAN+rVV10 has another shape or spin than HSE06, and rev-vdW-DF2 starts from that. At the charge 0 the same atoms were 0.3 eV lower as another defect, in HSE06, which isn't counted. At the charge -1 the same atoms were 0.4 eV lower as another defect, in r²SCAN+rVV10's rough search, which isn't counted.", "HSE06": 0.07, "screened hybrid": 0.16, "r²SCAN+rVV10": 0.18, "rev-vdW-DF2": 0.12}, {"member": "Co_Mo–H_ad", "note": "HSE06's gap is 1.57 eV. At the charge 0 the same atoms were 0.3 eV lower as another defect, in HSE06, which isn't counted.", "HSE06": 0.03, "screened hybrid": 0.16, "r²SCAN+rVV10": 0.22, "rev-vdW-DF2": 0.21}, {"member": "Ni_Mo–H_ad", "note": "HSE06's gap is 1.57 eV.", "HSE06": 0.05, "screened hybrid": 0.13, "r²SCAN+rVV10": 0.15, "rev-vdW-DF2": 0.1}, {"member": "Cu_Mo–H_ad", "note": "HSE06's gap is 1.57 eV.", "HSE06": 0.04, "screened hybrid": 0.08, "r²SCAN+rVV10": 0.15, "rev-vdW-DF2": 0.24}, {"member": "Zn_Mo–H_ad", "note": "HSE06's gap is 1.57 eV. At the charge -1, r²SCAN+rVV10 has another shape or spin than HSE06, and rev-vdW-DF2 starts from that. At the charge 0 the same atoms were 0.1 eV lower as another defect, in r²SCAN+rVV10, which isn't counted.", "HSE06": 0.06, "screened hybrid": 0.12, "r²SCAN+rVV10": 0.1, "rev-vdW-DF2": 0.05}, {"member": "Y_Mo–H_ad", "note": "HSE06's gap is 1.57 eV. At the charge -1, r²SCAN+rVV10 has another shape or spin than HSE06, and rev-vdW-DF2 starts from that. At the charge 0 the same atoms were 1.0 eV lower as another defect, in HSE06, which isn't counted. At the charge -1 the same atoms were 0.9 eV lower as another defect, in r²SCAN+rVV10's rough search, which isn't counted.", "HSE06": -0.15, "screened hybrid": -0.11, "r²SCAN+rVV10": -0.1, "rev-vdW-DF2": -0.11}, {"member": "Zr_Mo–H_ad", "note": "HSE06's gap is 1.57 eV. At the charge 0 the same atoms were 0.9 eV lower as another defect, in HSE06, which isn't counted. At the charge -1 the same atoms were 0.9 eV lower as another defect, in r²SCAN+rVV10's rough search, which isn't counted.", "HSE06": -0.19, "screened hybrid": -0.16, "r²SCAN+rVV10": -0.15, "rev-vdW-DF2": -0.16}, {"member": "Nb_Mo–H_ad", "note": "HSE06's gap is 1.57 eV. In HSE06 and the screened hybrid the perfect sheet's own level for trapped electrons is deeper than this one or within 0.2 eV of it, so in this step the defect holds them little better, if at all. At the charge 0 the same atoms were 0.9 eV lower as another defect, in HSE06, which isn't counted. At the charge -1 the same atoms were 1.1 eV lower as another defect, in r²SCAN+rVV10's rough search, which isn't counted.", "HSE06": 0.84, "screened hybrid": 0.91, "r²SCAN+rVV10": 0.86, "rev-vdW-DF2": 0.87}, {"member": "Ru_Mo–H_ad", "note": "HSE06's gap is 1.57 eV. At the charge 0 the same atoms were 0.9 eV lower as another defect, in HSE06, which isn't counted. At the charge -1 the same atoms were 0.3 eV lower as another defect, in r²SCAN+rVV10's rough search, which isn't counted.", "HSE06": 0.27, "screened hybrid": 0.4, "r²SCAN+rVV10": 0.4, "rev-vdW-DF2": 0.37}, {"member": "Pd_Mo–H_ad", "note": "HSE06's gap is 1.57 eV.", "HSE06": 0.07, "screened hybrid": 0.16, "r²SCAN+rVV10": 0.16, "rev-vdW-DF2": 0.18}, {"member": "Sn_Mo–H_ad", "note": "HSE06's gap is 1.57 eV. At the charge 0 the same atoms were 0.2 eV lower as another defect, in HSE06, which isn't counted. At the charge -1 the same atoms were 0.3 eV lower as another defect, in r²SCAN+rVV10's rough search, which isn't counted.", "HSE06": 0.07, "screened hybrid": 0.12, "r²SCAN+rVV10": 0.12, "rev-vdW-DF2": 0.07}, {"member": "Sb_Mo–H_ad", "note": "HSE06's gap is 1.57 eV. At the charge -1 the same atoms were 0.3 eV lower as another defect, in r²SCAN+rVV10's rough search, which isn't counted.", "HSE06": 0.33, "screened hybrid": 0.37, "r²SCAN+rVV10": 0.41, "rev-vdW-DF2": 0.41}, {"member": "Hf_Mo–H_ad", "note": "HSE06's gap is 1.57 eV. At the charge 0 the same atoms were 1.0 eV lower as another defect, in HSE06, which isn't counted. At the charge -1 the same atoms were 1.0 eV lower as another defect, in r²SCAN+rVV10's rough search, which isn't counted.", "HSE06": -0.16, "screened hybrid": -0.15, "r²SCAN+rVV10": -0.13, "rev-vdW-DF2": -0.15}, {"member": "Ta_Mo–H_ad", "note": "HSE06's gap is 1.57 eV. In HSE06 and the screened hybrid the perfect sheet's own level for trapped electrons is deeper than this one or within 0.2 eV of it, so in this step the defect holds them little better, if at all. At the charge -1, r²SCAN+rVV10 has another shape or spin than HSE06, and rev-vdW-DF2 starts from that. At the charge 0 the same atoms were 1.0 eV lower as another defect, in HSE06, which isn't counted.", "HSE06": 0.77, "screened hybrid": 0.86, "r²SCAN+rVV10": 0.82, "rev-vdW-DF2": 0.84}, {"member": "W_Mo–H_ad", "note": "HSE06's gap is 1.57 eV. At the charge 0 the same atoms were 1.0 eV lower as another defect, in HSE06, which isn't counted.", "HSE06": 0.62, "screened hybrid": 0.54, "r²SCAN+rVV10": 0.58, "rev-vdW-DF2": 0.46}, {"member": "Re_Mo–H_ad", "note": "HSE06's gap is 1.57 eV. At the charge 0 the same atoms were 1.0 eV lower as another defect, in HSE06, which isn't counted. At the charge -1 the same atoms were 0.7 eV lower as another defect, in r²SCAN+rVV10's rough search, which isn't counted.", "HSE06": 0.49, "screened hybrid": 0.56, "r²SCAN+rVV10": 0.52, "rev-vdW-DF2": 0.47}, {"member": "Pt_Mo–H_ad", "note": "HSE06's gap is 1.57 eV.", "HSE06": 0.07, "screened hybrid": 0.16, "r²SCAN+rVV10": 0.21, "rev-vdW-DF2": 0.16}], "agreement": {"margin": 0.1, "all methods": {"on_each_member's_sign": {"agree": 11, "disagree": 0, "too_close_to_tell": 14}, "on_each_pair's_order": {"agree": 208, "disagree": 2, "too_close_to_tell": 90}}, "screened hybrid against HSE06": {"on_each_member's_sign": {"agree": 12, "disagree": 0, "too_close_to_tell": 13}, "on_each_pair's_order": {"agree": 215, "disagree": 1, "too_close_to_tell": 84}, "mean_difference": 0.0712, "mean_absolute_difference_as_percent_of_the_mean_size": 36.1, "mean_absolute_difference_in_changes_between_members_as_percent_of_their_mean_size": 20.8}, "r²SCAN+rVV10 against HSE06": {"on_each_member's_sign": {"agree": 11, "disagree": 0, "too_close_to_tell": 14}, "on_each_pair's_order": {"agree": 215, "disagree": 2, "too_close_to_tell": 83}, "mean_difference": 0.0832, "mean_absolute_difference_as_percent_of_the_mean_size": 40.1, "mean_absolute_difference_in_changes_between_members_as_percent_of_their_mean_size": 24.3}, "rev-vdW-DF2 against HSE06": {"on_each_member's_sign": {"agree": 12, "disagree": 0, "too_close_to_tell": 13}, "on_each_pair's_order": {"agree": 208, "disagree": 2, "too_close_to_tell": 90}, "mean_difference": 0.0716, "mean_absolute_difference_as_percent_of_the_mean_size": 40.3, "mean_absolute_difference_in_changes_between_members_as_percent_of_their_mean_size": 36.3}}}]}